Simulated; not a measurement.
{"formula": "Pd2AuIn4", "space_group": "R-3m", "property": "relaxed structure and formation energy", "method": {"name": "r²SCAN", "program": "dft", "known_error": "On alloys and other crystals with few anions or none in our tests, it missed measured formation enthalpies by 0.05 eV per atom and volumes by 1.5% on average. Its competing phases and elements may have used any of our builds. Put on one zero, their energies agreed within 0.13 meV per atom in nine of ten, but about one magnetic run in fifty ended in another state."}, "notes": ["A learned potential took the relaxation's first steps, and DFT finished it. No distortion of lower symmetry was looked for, except any that an order of spins or orbitals brings, so the crystal may be unstable against one.", "The values with spin–orbit coupling rest on a further run, with no atom moved. All the others leave it out.", "The hull is built from a list of measured and predicted phases of these elements, in the same method. Most of those were relaxed by a learned potential and then loosely by DFT, which in a few left the potential's cell as it was.", "In our tests the cohesive energies of 22 transition metals missed by 0.4 eV per atom on average, and a compound carries its elements' errors in proportion.", "The states at the Fermi level are averaged over about 0.1 eV.", "A label such as In1 counts that element's sites, in the structure's order.", "The formation energy is relative to fcc Pd (ferromagnetic in r²SCAN, unlike the real metal; the moments lower that metal by about 10 meV per Pd atom), fcc Au and tetragonal In.", "Our list of phases has no other structure of this formula, so none was compared."], "values": {"formation_energy_eV_per_atom": -0.416, "energy_above_hull_meV_per_atom": 61, "cohesive_energy_eV_per_atom": 3.45, "band_gap_eV": 0.0, "states_at_fermi_level_per_eV_per_atom": 0.39, "unenhanced_sommerfeld_coefficient_mJ_per_K2_per_mol_of_atoms": 0.93, "density_g_per_cm3": 9.55, "volume_Å3_per_atom": 21.59, "magnetic_order": "none", "formation_energy_with_spin_orbit_eV_per_atom": -0.418, "band_gap_with_spin_orbit_eV": 0.0, "states_at_fermi_level_with_spin_orbit_per_eV_per_atom": 0.4, "dimensions_of_bonding": 3, "is_polar": false, "nearest_neighbours_Å": {"Pd–In": 2.71, "Pd–Au": 2.78}, "neighbours": {"Pd": "7 In (3 at 2.71, 3 at 2.79 and 1 at 2.88 Å) and 1 Au at 2.78 Å", "Au": "2 Pd at 2.78 Å and 6 In at 2.88 Å", "In1": "4 Pd (3 at 2.71 and 1 at 2.88 Å) and 6 In (3 at 3.03 and 3 at 3.46 Å)", "In2": "3 Pd at 2.79 Å, 3 Au at 2.88 Å and 3 In at 3.46 Å"}, "lowest_mixture_of_other_formulas": [{"formula": "Pd2In3", "space_group": "P-3m1", "share_of_atoms": 0.714, "formation_energy_eV_per_atom": -0.556, "structure_is_from": "the Materials Project"}, {"formula": "AuIn", "space_group": "Cmcm", "share_of_atoms": 0.286, "formation_energy_eV_per_atom": -0.28, "structure_is_from": "our own calculations"}], "energy_above_that_mixture_meV_per_atom": 61}, "structure": {"cell": {"a": 4.272, "c": 28.685}, "sites": [["Pd", "6c", 0, 0, 0.097], ["Au", "3a", 0, 0, 0], ["In", "6c", 0, 0, 0.1973], ["In", "6c", 0, 0, 0.3849]], "relaxed_in": "r²SCAN", "before_relaxation": {"source": "a calculated one from the Alexandria database", "space_group": "C2/m", "cell": {"a": 7.66, "b": 4.243, "c": 9.961, "beta": 105.33}, "sites": [["Pd", "4i", 0.0948, 0, 0.2915], ["Au", "2a", 0, 0, 0], ["In", "4i", 0.1936, 0, 0.5929], ["In", "4i", 0.3769, 0, 0.1545]]}}, "notes_on_the_results": {"notes": ["The crystal's relaxation began in space group C2/m with 7 atoms in the primitive cell, and ended within 0.03 Å of the higher symmetry of space group R-3m.", "No lower state came from starting with parallel or opposed spins."]}, "run_times": {"relaxation_and_ground_state": ["The learned potential PET-MAD, first guess at the structure, which DFT may not use (7 atoms): 11 s on 4 vCPUs (Intel Xeon).", "r²SCAN single point, 8 runs (7 atoms): from 19 s (243 k-points, light settings) to 52 s (243 k-points, spin-polarised, light settings) on 4 vCPUs (Intel Xeon), summing to 3.7 min.", "r²SCAN single point, 5 runs: from 8 s (14 atoms, 120 k-points, spin-polarised, light settings) to 23 s (14 atoms, 144 k-points, spin-polarised, light settings) on 16 vCPUs, summing to 75 s.", "r²SCAN relaxation, 2 runs (7 atoms): 13 s (240 k-points, 11 steps) and 47 s (720 k-points, 8 steps) on 16 vCPUs.", "r²SCAN single point with band energies (7 atoms, 288 k-points, bands at 396 k-points): 7 s on 16 vCPUs (AMD EPYC).", "r²SCAN single point with density of states (7 atoms, 144 k-points, 1,152-point k-mesh for the density of states): 18 s on 16 vCPUs (Intel Xeon).", "r²SCAN+SOC single point with density of states (7 atoms, 144 k-points, 1,152-point k-mesh for the density of states): 21 s on 16 vCPUs (AMD EPYC).", "Together these used 64 vCPU-minutes."]}}